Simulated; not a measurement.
{"formula": "Co7Ir3", "space_group": "C2/m", "property": "magnetic ground state among collinear orders", "method": {"name": "r²SCAN", "program": "dft", "known_error": "On metals of V to Ni other than oxides and halides in our tests, it told rightly whether a magnet has a net moment or is an antiferromagnet in 82 of 96, made strong magnets' net moments 14% too large on average, and gave moments to 13 of 22 that have no magnetic order. Its competing phases and elements may have used any of our builds. Put on one zero, their energies agreed within 0.13 meV per atom in nine of ten, but about one magnetic run in fifty ended in another state."}, "notes": ["The moments are spins alone, and a site's is that within a sphere whose radius is about 0.4 of its atom's shortest bond.", "A label such as Co1 counts that element's sites, in the structure's order.", "The values with spin–orbit coupling rest on a further run, with no atom moved and the spins started along c. All the others leave it out.", "Moments that are too large can reverse the polarisation's sign, as they do in iron.", "r²SCAN puts the magnetic metals Cr, Fe and Co too low in energy beside many of their compounds, so one that has been made can seem unstable, most of all where that element is among its competing phases.", "In our tests r²SCAN made most magnetic metals' net moments too large, a few by over half. A weak moment can be several times too large, and even a large one may not be real.", "The magnetic orders were compared without spin–orbit coupling, which is strong on Ir, and can change which is lowest."], "caution": "Some of these results are doubtful; see the notes after them.", "values": {"magnetic_order": "ferromagnetic", "kind_of_order_is_decided_in_this_method": true, "net_moment_μB_per_formula_unit": 16.4, "magnetisation_T": 1.57, "site_moments_μB": {"Co1": 2.12, "Co2": 2.12, "Co3": 2.08, "Co4": 2.11, "Ir1": 0.83, "Ir2": 0.74}, "spin_polarisation_at_fermi_level_percent": -52, "with_spin_orbit": {"sizes_of_spin_moments_μB": {"Co": 2.1, "Ir": 0.75}, "net_spin_moment_μB_per_formula_unit": 16.3}, "without_it_on_the_same_k_points": {"sizes_of_spin_moments_μB": {"Co": 2.11, "Ir": 0.78}, "net_spin_moment_μB_per_formula_unit": 16.46}, "list_of_orders": [{"order": "parallel spins", "energy_meV_per_magnetic_atom": 0}, {"order": "spins opposed in none of the Co2–Ir2 pairs at 2.53 Å, none of the Co3–Co4 pairs at 2.54 Å, none of the Co1–Ir2 pairs at 2.54 Å and all of the Co2–Co2 pairs at 2.57 Å (0.3 to 0.8 μB on Ir)", "energy_meV_per_magnetic_atom": 70}, {"order": "spins opposed in none of the Co2–Ir2 pairs at 2.53 Å, none of the Co3–Co4 pairs at 2.54 Å, all of the Co1–Ir2 pairs at 2.54 Å and none of the Co2–Co2 pairs at 2.57 Å", "energy_meV_per_magnetic_atom": 108}, {"order": "spins opposed in all of the Co2–Ir2 pairs at 2.53 Å, none of the Co3–Co4 pairs at 2.54 Å, none of the Co1–Ir2 pairs at 2.54 Å and all of the Co2–Co2 pairs at 2.57 Å (0.4 μB on Ir)", "energy_meV_per_magnetic_atom": 128}]}, "structure": {"cell": {"a": 13.174, "b": 3.662, "c": 5.169, "beta": 101.87}, "sites": [["Co", "2a", 0, 0, 0], ["Co", "4i", 0.2002, 0, 0.597], ["Co", "4i", 0.4014, 0, 0.6988], ["Co", "4i", 0.4018, 0, 0.1978], ["Ir", "2c", 0, 0, 0.5], ["Ir", "4i", 0.1974, 0, 0.1063]], "relaxed_in": "r²SCAN", "starting_structure": "a calculated one from the Alexandria database"}, "ground_state": {"method": "r²SCAN", "program": "dft", "energy_above_hull_meV_per_atom": 37}, "notes_on_the_results": {"notes": ["By their coarse meshes of k-points, the list's energies can be several meV off.", "The polarisation is averaged over about 0.1 eV, and is negative since it favours the minority spin.", "This is the lowest state found from 46 collinear starts. The list's distances and energies, per Co, are from rougher runs with fewer k-points, on the structure relaxed from parallel spins. With the two compared states relaxed and with the full k-points, the best other state lies 60 meV per Co higher. The list leaves out further states, from +112 up."]}}